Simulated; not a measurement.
{"formula": "Sr6Ca2Co3Fe5O24", "space_group": "P2", "property": "relaxed structure and formation energy", "method": {"name": "r²SCAN+U (U = 2.3 eV on Co and 2.5 eV on Fe)", "program": "dft", "known_error": "On oxides and halides with a U in our tests, it missed measured formation enthalpies by 0.03 eV per atom and volumes by 1% on average. Its competing phases and elements may have used any of our builds. Put on one zero, their energies agreed within 0.13 meV per atom in nine of ten, but about one magnetic run in fifty ended in another state."}, "notes": ["The hull is built from a list of measured and predicted phases of these elements, in the same method. Most of those were relaxed by a learned potential and then loosely by DFT, which in a few left the potential's cell as it was.", "The energies of the metals with a U, and of O₂, F₂ and Cl₂, each have a shift that is fitted to measured formation enthalpies.", "The states at the Fermi level are averaged over about 0.1 eV.", "A label such as Sr1 counts that element's sites, in the structure's order.", "The formation energy is relative to fcc Sr (ferromagnetic in r²SCAN, unlike the real metal; the moments lower that metal by about 8 meV per Sr atom), fcc Ca, Co's fitted energy, Fe's fitted energy and O₂'s fitted energy.", "r²SCAN+U can choose the wrong magnetic order, or give one to a crystal that really has none."], "caution": "Some of these results are doubtful; see the notes after them.", "values": {"formation_energy_eV_per_atom": -2.097, "energy_above_hull_meV_per_atom": 43, "band_gap_eV": 0.0, "states_at_fermi_level_per_eV_per_atom": 0.09, "unenhanced_sommerfeld_coefficient_mJ_per_K2_per_mol_of_atoms": 0.22, "density_g_per_cm3": 5.33, "volume_Å3_per_atom": 11.26, "magnetic_order": "ferromagnetic", "kind_of_order_is_decided_in_this_method": true, "net_moment_μB_per_formula_unit": 29.0, "dimensions_of_bonding": 3, "is_polar": true, "nearest_neighbours_Å": {"Co–O": 1.77, "Fe–O": 1.85, "Ca–O": 2.51, "Sr–O": 2.58}, "neighbours": {"Sr1 and Sr2": "12 O at 2.59 to 2.91 Å [SrO₁₂ cuboctahedron]", "Sr3": "12 O at 2.58 to 2.83 Å [SrO₁₂ cuboctahedron]", "Ca": "12 O at 2.51 to 2.86 Å [CaO₁₂ cuboctahedron]", "Co1, Co2 and Co3": "6 O at 1.77 to 2.07 Å [CoO₆ octahedron, uneven bonds]", "Fe1, Fe2, Fe4 and Fe5": "6 O at 1.86 to 1.94 Å [FeO₆ octahedron]", "Fe3": "6 O at 1.85 to 2.06 Å [FeO₆ octahedron, uneven bonds]", "O1": "2 Co at 1.79 and 2.07 Å (180° apart) and 4 Sr (2 at 2.71 and 2 at 2.72 Å)", "O2": "2 Co at 1.77 and 2.02 Å (180° apart), 2 Sr at 2.70 Å and 2 Ca at 2.73 Å", "O3 and O7": "2 Fe at 1.91 to 1.94 Å (180° apart) and 4 Sr at 2.69 to 2.71 Å", "O4 and O8": "2 Fe at 1.89 to 1.92 Å (180° apart), 2 Ca at 2.67 to 2.70 Å and 2 Sr at 2.70 to 2.72 Å", "O5": "1 Co at 1.79 Å, 1 Fe at 2.01 Å (Co–O–Fe 180°), 2 Sr at 2.73 Å and 2 Ca at 2.75 Å", "O6": "1 Co at 1.80 Å, 1 Fe at 2.06 Å (Co–O–Fe 180°) and 4 Sr (2 at 2.72 and 2 at 2.74 Å)", "O9, O10, O12 and O15": "1 Fe at 1.85 to 1.89 Å, 1 Co at 1.98 to 2.00 Å (Fe–O–Co 167 to 171°), 3 Sr at 2.58 to 2.91 Å and 1 Ca at 2.51 to 2.80 Å", "O11": "2 Co at 1.78 and 2.06 Å (171° apart), 3 Sr (2 at 2.62 and 1 at 2.83 Å) and 1 Ca at 2.86 Å", "O13 and O14": "2 Fe at 1.92 to 1.93 Å (168 to 169° apart), 3 Sr at 2.58 to 2.88 Å and 1 Ca at 2.52 to 2.82 Å", "O16": "2 Fe at 1.92 and 1.94 Å (170° apart), 3 Sr (1 at 2.59, 1 at 2.60 and 1 at 2.83 Å) and 1 Ca at 2.84 Å"}, "shortest_distances_of_other_pairs_Å": {"Ca–Fe": 3.28, "Sr–Co": 3.3, "Sr–Fe": 3.3, "Ca–Co": 3.32, "Sr–Ca": 3.79, "Co–Fe": 3.8, "Co–Co": 3.8, "Sr–Sr": 3.8, "Fe–Fe": 3.8}, "lowest_mixture_of_other_formulas": [{"formula": "SrFeO3", "space_group": "Pm-3m", "share_of_atoms": 0.625, "formation_energy_eV_per_atom": -2.236, "structure_is_from": "the Materials Project"}, {"formula": "CaCo2O4", "space_group": "Pmmn", "share_of_atoms": 0.263, "formation_energy_eV_per_atom": -1.879, "structure_is_from": "the Materials Project"}, {"formula": "SrO2", "space_group": "C2/c", "share_of_atoms": 0.075, "formation_energy_eV_per_atom": -2.196, "structure_is_from": "OQMD"}, {"formula": "CaO2", "space_group": "C2/c", "share_of_atoms": 0.037, "formation_energy_eV_per_atom": -2.259, "structure_is_from": "OQMD"}], "energy_above_that_mixture_meV_per_atom": 43}, "structure": {"cell": {"a": 7.647, "b": 7.66, "c": 7.687, "beta": 89.9}, "sites": [["Sr", "2e", 0.249, 0, 0.2513], ["Sr", "2e", 0.2477, 0.0006, 0.7488], ["Sr", "2e", 0.2479, 0.4995, 0.7493], ["Ca", "2e", 0.2476, 0.4995, 0.2551], ["Co", "1a", 0, 0.252, 0], ["Co", "1a", 0, 0.7477, 0], ["Co", "1c", 0.5, 0.7488, 0], ["Fe", "1b", 0, 0.2513, 0.5], ["Fe", "1b", 0, 0.7479, 0.5], ["Fe", "1c", 0.5, 0.2533, 0], ["Fe", "1d", 0.5, 0.2512, 0.5], ["Fe", "1d", 0.5, 0.7479, 0.5], ["O", "1a", 0, 0.0184, 0], ["O", "1a", 0, 0.4837, 0], ["O", "1b", 0, -0.0008, 0.5], ["O", "1b", 0, 0.4996, 0.5], ["O", "1c", 0.5, 0.5157, 0], ["O", "1c", 0.5, 0.9837, 0], ["O", "1d", 0.5, 0.0018, 0.5], ["O", "1d", 0.5, 0.4974, 0.5], ["O", "2e", -0.02, 0.2506, 0.2591], ["O", "2e", 0.0269, 0.7413, 0.2561], ["O", "2e", 0.2316, 0.75, -0.0196], ["O", "2e", 0.2599, 0.2577, 0.0261], ["O", "2e", 0.2503, 0.7494, 0.5237], ["O", "2e", 0.2509, 0.2565, 0.4751], ["O", "2e", 0.4731, 0.7426, 0.2564], ["O", "2e", 0.5225, 0.2498, 0.2483]], "relaxed_in": "r²SCAN+U (U = 2.3 eV on Co and 2.5 eV on Fe)", "before_relaxation": {"source": "a calculated one from the Materials Project", "space_group": "P2", "cell": {"a": 7.73, "b": 7.749, "c": 7.777, "beta": 90.06}, "sites": [["Sr", "2e", 0.2464, 0, 0.2477], ["Sr", "2e", 0.2461, 0, 0.7526], ["Sr", "2e", 0.2464, 0.5028, 0.7524], ["Ca", "2e", 0.2437, 0.5034, 0.2471], ["Co", "1a", 0, 0.2529, 0], ["Co", "1a", 0, 0.7498, 0], ["Co", "1c", 0.5, 0.7498, 0], ["Fe", "1b", 0, 0.2524, 0.5], ["Fe", "1b", 0, 0.7504, 0.5], ["Fe", "1c", 0.5, 0.254, 0], ["Fe", "1d", 0.5, 0.2529, 0.5], ["Fe", "1d", 0.5, 0.7502, 0.5], ["O", "1a", 0, 0.0018, 0], ["O", "1a", 0, 0.5009, 0], ["O", "1b", 0, 0.0011, 0.5], ["O", "1b", 0, 0.5016, 0.5], ["O", "1c", 0.5, 0.516, 0], ["O", "1c", 0.5, 0.9868, 0], ["O", "1d", 0.5, 0.0018, 0.5], ["O", "1d", 0.5, 0.5011, 0.5], ["O", "2e", 0.0022, 0.2561, 0.2432], ["O", "2e", 0.0019, 0.7468, 0.2496], ["O", "2e", 0.237, 0.7477, 0.0019], ["O", "2e", 0.2466, 0.2557, 0.0017], ["O", "2e", 0.248, 0.7478, 0.4982], ["O", "2e", 0.2502, 0.255, 0.4982], ["O", "2e", 0.4969, 0.7476, 0.2476], ["O", "2e", 0.4983, 0.2551, 0.2477]]}}, "notes_on_the_results": {"notes": ["DFT reaches this structure both by itself and after a learned potential has taken the relaxation's first steps. No distortion of lower symmetry was looked for, except any that an order of spins or orbitals brings, so the crystal may be unstable against one.", "Through its 12 O, Sr1 shares faces with 4 Sr, 2 Ca, 3 Co and 5 Fe, and corners with 12 Sr. Through its 12 O, Sr2 shares faces with 6 Sr, 3 Co and 5 Fe, and corners with 4 Sr and 8 Ca. Through its 12 O, Sr3 shares faces with 2 Sr, 4 Ca, 3 Co and 5 Fe, and corners with 12 Sr. Through its 12 O, Ca shares faces with 6 Sr, 3 Co and 5 Fe, and corners with 8 Sr and 4 Ca. Through their 6 O, Co1 and Co3 each share faces with 6 Sr and 2 Ca, and corners with 2 Co (Co–O–Co 171 to 180°) and 4 Fe. Through its 6 O, Co2 shares faces with 6 Sr and 2 Ca, and corners with 4 Co (Co–O–Co 171 to 180°) and 2 Fe. Through their 6 O, Fe1, Fe2 and Fe5 each share faces with 6 Sr and 2 Ca, and corners with 2 Co and 4 Fe (Fe–O–Fe 168 to 180°). Through its 6 O, Fe3 shares faces with 6 Sr and 2 Ca, and corners with 4 Co and 2 Fe (Fe–O–Fe 170°). Through its 6 O, Fe4 shares faces with 6 Sr and 2 Ca, and corners with 6 Fe (Fe–O–Fe 168 to 180°).", "The SrO₂ in the mixture lies 9 meV per atom below a measured form, which is in space group I4/mmm (COD 1010114).", "No other structure of this formula was found to lie lower.", "Occupations of the d shells' natural orbitals, out of 1 for each spin, with U = 2.3 eV on Co and 2.5 eV on Fe: Co1, majority 1.00 × 3, 0.94, 0.81 and minority 0.99, 0.40, 0.31, 0.28, 0.22; Co2, majority 1.00 × 3, 0.95, 0.82 and minority 0.99, 0.40, 0.33, 0.28, 0.20; Co3, majority 1.00 × 3, 0.95, 0.84 and minority 0.99, 0.38, 0.32, 0.26, 0.20; Fe1, majority 1.00 × 3, 0.86, 0.81 and minority 0.33, 0.29, 0.20, 0.19, 0.17. Other sites are left out.", "The electrons with a U may settle in several states, and this is the lowest that a search found in this cell.", "The crystal comes out as a metal with its U, which suits insulators: a U favours moments, and an order of charges or orbitals that would open a gap can be missed."]}, "run_times": {"relaxation_and_ground_state": ["The learned potential PET-OMat, first guess at the structure, which DFT may not use (40 atoms): 16 s on 4 vCPUs (AMD EPYC).", "r²SCAN+U single point, 74 runs (spin-polarised): from 20 s (40 atoms, 16 k-points, light settings) to 5.1 min (80 atoms, 100 k-points) on 16 vCPUs (AMD EPYC), summing to 84 min.", "r²SCAN+U search for the lowest filling of the orbitals, 2 runs (40 atoms, 8 k-points, spin-polarised, light settings): 81 s to 18 min each on 4 vCPUs.", "r²SCAN+U search for the lowest filling of the orbitals (40 atoms, 8 k-points, spin-polarised, light settings): 12 min on 16 vCPUs (AMD EPYC).", "r²SCAN+U relaxation, 3 runs (spin-polarised): from 2.4 min (40 atoms, 90 k-points, 7 steps) to 4.7 min (80 atoms, 48 k-points, 8 steps) on 16 vCPUs (AMD EPYC), summing to 9.6 min.", "r²SCAN+U single point (40 atoms, 54 k-points, light settings): 90 s on 16 vCPUs (AMD EPYC).", "r²SCAN+U single point with band energies, 2 runs (40 atoms, 200 k-points, spin-polarised): 2.5 min (bands at 10 k-points) and 5.7 min (bands at 134 k-points) on 16 vCPUs (AMD EPYC).", "Together these used 32 vCPU-hours."]}}